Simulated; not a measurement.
{"formula": "CaBO2(OH)", "space_group": "P2_1/c", "property": "lattice thermal conductivity", "of": {"temperature_K": 300}, "method": {"name": "the phonons' Boltzmann equation with three-phonon, four-phonon and isotope scattering, and wave-like tunnelling between branches, on forces from r²SCAN", "program": "The DFT code, phono3py 4.13 and FourPhonon 1.3, with our own scripts for the force constants", "known_error": "In our test of r²SCAN near 300 K on 44 crystals that are bonded in three dimensions, it lay typically 13% above single crystals' measured values and 50% above polycrystals', and one in ten was off by a factor of 2. None of those was a metal or a magnet, or held hydrogen."}, "notes": ["The crystal is taken as perfectly ordered, and any mixing of its elements on one kind of site, as in a solid solution, would usually lower the conductivity, and greatly if their masses differ widely.", "The conductivity is a mean over directions, for the perfect lattice as it is at 0 K, whether or not that survives to this temperature.", "The force constants were fitted to the forces in 70 randomly displaced supercells, with Born charges found by perturbation theory with r²SCAN.", "The strongest bonds set the cubic forces' share, which says little of a loosely held atom.", "The carriers' medians are weighted by the heat that each mode carries, and that of the free path needn't be the product of the other two. These medians follow whichever modes still carry the heat, so more scattering can raise them.", "Branches are counted from the lowest at each wavevector.", "The phonons' mesh has 275 wavevectors, and a listed mode's share of the heat is that of all its equivalent wavevectors together. The modes nearest Γ also stand for the longer waves that the mesh misses, so their shares, and those of the lowest frequencies, depend on the mesh. The four-phonon rates are sampled at random, so the lifetime and share of a mode that is scattered mostly that way can be far off.", "Tunnelling between branches is in the conductivity, and is left out of the shares of the heat and of the medians.", "Hydrogen's zero-point motion is large, and its effect on the force constants is left out. In our test, r²SCAN gave LiH 1.5 times its measured conductivity, and NaH 3 times a pressed pellet's.", "An element's sites are numbered in the order in which the structure lists them.", "Wavevectors q are in the reciprocal axes of the conventional cell.", "The remaining notes are on the crystal's structure and ground state.", "The gap in r²SCAN is typically 20 to 30% too narrow, by our tests."], "caution": "The crystal's structure or ground state is in some doubt; see the notes after the results.", "values": {"conductivity_W_per_m_K": 5.4, "conductivity_by_axis_W_per_m_K": {"a": 5.7, "b": 5.1, "c": 4.8}, "principal_conductivities_W_per_m_K": [4.5, 5.1, 6.6], "isotopically_pure_conductivity_W_per_m_K": 5.5, "conductivity_in_100_nm_grains_W_per_m_K": 4.2, "conductivity_by_axis_within_one_100_nm_grain_W_per_m_K": {"a": 4.5, "b": 3.8, "c": 3.7}, "frequency_below_which_heat_is_carried_in_100_nm_grains_cm-1": {"50%": 91, "90%": 223}, "percent_of_heat_by_the_lowest_three_branches_in_100_nm_grains": 58, "lattice_thermal_diffusivity_mm2_per_s": 2.4, "isochoric_heat_capacity_MJ_per_m3_K": 2.22, "heat_carriers": {"median_free_path_nm": 21, "median_speed_km_per_s": 3.3, "median_lifetime_ps": 5.9, "percent_of_heat_capacity_that_carries_half_the_heat": 1.3}, "frequency_below_which_heat_is_carried_cm-1": {"50%": 79, "90%": 208}, "percent_of_heat_by_frequency_cm-1": {"0 to 50": 22, "50 to 75": 26, "75 to 100": 17, "100 to 125": 9, "125 to 150": 5, "150 to 175": 5, "175 to 200": 5, "200 to 225": 4, "225 to 250": 3, "over 250": 5}, "percent_of_heat_by_branch": {"1": 24, "2": 23, "3": 20, "4": 5, "5": 2, "6": 1, "7 to 72": 25}, "modes_that_carry_the_most_heat": [{"branch": 3, "at": "q = (0, 1/5, 0)", "equivalent_wavevectors": 2, "frequency_cm-1": 60, "speed_km_per_s": 8.3, "lifetime_ps": 16, "percent_of_heat": 3.9}, {"branch": 3, "at": "q = (0, 0, 1/5)", "equivalent_wavevectors": 2, "frequency_cm-1": 60, "speed_km_per_s": 6.8, "lifetime_ps": 12, "percent_of_heat": 2.5}, {"branch": 2, "at": "q = (0, 1/5, 1/5)", "equivalent_wavevectors": 4, "frequency_cm-1": 50, "speed_km_per_s": 4.1, "lifetime_ps": 18, "percent_of_heat": 2.3}, {"branch": 2, "at": "q = (1/11, 1/5, 0)", "equivalent_wavevectors": 4, "frequency_cm-1": 51, "speed_km_per_s": 4.3, "lifetime_ps": 16, "percent_of_heat": 2.3}, {"branch": 3, "at": "q = (1/11, 0, 0)", "equivalent_wavevectors": 2, "frequency_cm-1": 60, "speed_km_per_s": 6.5, "lifetime_ps": 11, "percent_of_heat": 2.2}, {"branch": 1, "at": "q = (1/11, 1/5, 0)", "equivalent_wavevectors": 4, "frequency_cm-1": 45, "speed_km_per_s": 4.1, "lifetime_ps": 17, "percent_of_heat": 2.1}, {"branch": 3, "at": "q = (1/11, 1/5, −1/5)", "equivalent_wavevectors": 4, "frequency_cm-1": 80, "speed_km_per_s": 6.0, "lifetime_ps": 7.8, "percent_of_heat": 2.1}, {"branch": 2, "at": "q = (1/11, 1/5, −1/5)", "equivalent_wavevectors": 4, "frequency_cm-1": 49, "speed_km_per_s": 3.9, "lifetime_ps": 17, "percent_of_heat": 2.0}], "heat_capacity_weighted_anharmonic_linewidth_percent_of_frequency": 2.0, "cubic_forces_at_classical_thermal_displacements_percent_of_harmonic": 15, "four_phonon_percent_of_heat_carrying_phonons_scattering": 19, "tunnelling_percent_of_conductivity": 9}, "structure": {"cell": {"a": 3.549, "b": 9.538, "c": 8.035, "beta": 110.96}, "sites": [["Ca", "4e", 0.0787, 0.0073, 0.2881], ["H", "4e", 0.2032, 0.7379, 0.6481], ["B", "4e", 0.2886, 0.2369, 0.0748], ["O", "4e", -0.0085, 0.1679, 0.9318], ["O", "4e", 0.3104, 0.1204, 0.5738], ["O", "4e", 0.4793, 0.6534, 0.2903]], "relaxed_in": "r²SCAN", "starting_structure": "a calculated one from the Materials Project"}, "ground_state": {"method": "r²SCAN", "program": "dft", "energy_above_hull_meV_per_atom": 0, "magnetic_order": "none"}, "notes_on_the_results": {"notes": ["The direction of the lowest principal value lies 20° from c.", "The conductivity would be 26% higher without four-phonon scattering, and 1% lower in the relaxation-time approximation.", "Our own correction for the longest sound waves, which phono3py's mesh samples poorly, gives 13% of the conductivity.", "The grains' walls are taken to scatter every phonon. The conductivity in grains includes 0.48 W/(m K) of tunnelling, which was calculated again with the walls' scattering added to the modes' widths. The values by axis within one grain include tunnelling.", "Tunnelling isn't calculated again for the mean values without four-phonon scattering and with one isotope of each element, but is held at 0.48 W/(m K).", "By the fitted force constants, the lowest optical mode at Γ is 76 cm⁻¹, moving the atoms mostly along a, with 50% of its kinetic energy on Ca and 49% on O (20% on O3 and 18% on O2); and the lowest mode of the waves that double the cell, at q = (0, 1/2, 0), is 51 cm⁻¹, moving the atoms mostly along a, with 49% of its kinetic energy on O (17% on O3 and 16% on O2) and 43% on Ca. A mode can be low because its atoms are heavy, so these shares needn't show which atom is held most loosely.", "A separate calculation of its harmonic spectrum, by frozen waves, found no imaginary mode at its own wavevectors.", "The remaining notes are on the crystal's structure and ground state.", "Learned potentials relaxed some other structures of this formula and put them higher, and DFT didn't calculate them, so one may still be lower."]}, "run_times": {"this_property": ["Drawing of randomly displaced supercells: 3 s on 4 vCPUs (AMD EPYC).", "r²SCAN single point, 72 runs: from 6 s (96 atoms, 4 k-points) to 22 s (120 atoms, 8 k-points) on 16 vCPUs (AMD EPYC), summing to 12 min.", "r²SCAN single point, 2 runs (72 atoms, 4 k-points): 13 to 15 s each on 4 vCPUs (AMD EPYC).", "r²SCAN DFPT permittivity and Born charges with their ground state (24 atoms, 40 k-points, further k-points of its own for the field's response): 15 s on 16 vCPUs (AMD EPYC).", "phono3py and FourPhonon, phonon Boltzmann transport with three-phonon scattering and randomly sampled four-phonon processes, after a fit of force constants to given forces (24 atoms, 275 three-phonon q-points): 7.9 min on 16 vCPUs (Intel Xeon).", "Together these used 5.5 vCPU-hours."]}}